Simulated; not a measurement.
{"formula": "Cs4CuAuP2", "space_group": "C2/m", "property": "Mössbauer parameters", "of": {"nucleus": "197Au"}, "method": {"name": "r²SCAN+rVV10", "program": "dft", "known_error": "Those of linear gold(I) were 11 to 38% too small, and those of square-planar gold(III) up to 1.9 mm/s off, most of all where the measured one is near zero."}, "notes": ["Spin–orbit coupling is left out, which can move the gradients at and beside Au. In our tests it moved some heavy elements' by next to nothing, and Bi's in Bi₂Se₃ by over half.", "The line was fitted to shifts from −1.47 to +2.45 mm/s, so one outside that range may be further off."], "caution": "The crystal's structure or ground state is in some doubt; see the notes after the results.", "structure": {"cell": {"a": 7.604, "b": 10.903, "c": 6.303, "beta": 90.74}, "sites": [["Cs", "8j", 0.1495, 0.3301, 0.2511], ["Cu", "2a", 0, 0, 0], ["Au", "2c", 0, 0, 0.5], ["P", "4i", 0.2224, 0, 0.2328]], "relaxed_in": "r²SCAN+rVV10", "starting_structure": "a calculated one from the Open Quantum Materials Database"}, "values": {"sites": {"Au": {"isomer_shift_mm_per_s": null, "quadrupole_splitting_mm_per_s": -6.52, "Vzz_1e21_V_per_m2": -61.4, "asymmetry": 0.07, "Vzz_axis": "towards a neighbouring P"}}}, "ground_state": {"method": "r²SCAN+rVV10", "program": "dft", "energy_above_hull_meV_per_atom": 0, "magnetic_order": "none"}, "notes_on_the_results": {"notes": ["The parameters are for atoms at rest. Velocities are for the γ ray of 77.3 keV. The splitting has the sign of eQVzz, for the ground level's tabulated quadrupole moment Q of +547 mb (Stone, IAEA, INDC(NDS)-0833, 2021).", "At Au the isomer shift comes out as +4.45 mm/s.", "By Löwdin's projections in the DFT code, Au's d orbitals hold 9.63 electrons, and dxy + dx²−y² − (dxz + dyz)/2 − dz² is +0.18, with z along the axis of Vzz. These counts move charge from anions to cations, so they compare only between sites with like neighbours, and to about 0.03 electron. A positive imbalance makes Vzz more positive, but uneven p orbitals, which aren't counted, often outweigh it.", "The isomer shift is against a source in Pt, from the density at the nucleus by a straight line that is fitted to the measured shifts of 12 sites. It misses those by nearly a fifth of their range, so the shift isn't given as a value.", "The remaining notes are on the crystal's structure and ground state.", "At its size, the gap in r²SCAN+rVV10 is typically 20 to 40% too narrow, by our tests, and can be under half the real one."]}, "run_times": {"this_property": ["r²SCAN+rVV10 single point with electric field gradients (8 atoms, 150 k-points): 19 s on 4 vCPUs (Intel Xeon).", "r²SCAN+rVV10 single point (8 atoms, 150 k-points): 40 s on 4 vCPUs (Intel Xeon).", "Together these used 3.9 vCPU-minutes."]}}